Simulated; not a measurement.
{"formula": "SrLa3MgAlO8", "space_group": "Amm2", "property": "spin–orbit splittings at the band edges", "method": {"name": "r²SCAN with spin–orbit coupling", "program": "dft", "known_error": "In our tests on 11 semiconductors with no atom heavier than tellurium, r²SCAN's split-off energies were typically 5% under the measured ones (in Carrier and Wei, arXiv:cond-mat/0403409), while its gaps are usually too narrow, and its spin splittings have had only one test against measurement (Sakano et al., arXiv:1205.3005)."}, "notes": ["The bands, and so the gap, were made self-consistent with spin–orbit coupling, with no atom moved.", "Coordinates of k are in the reciprocal axes of the conventional cell.", "The remaining notes are on the crystal's structure and ground state.", "The gap in r²SCAN is typically 20 to 30% too narrow, by our tests."], "values": {"r²SCAN_gap_without_the_coupling_eV": 3.2, "r²SCAN_gap_with_the_coupling_eV": 3.19, "valence_top_at": "near k = (0.22, 0.19, 0.01)", "conduction_bottom_at": "zone-boundary point k = (0, 0, 1)", "valence_spin_splitting_meV": 19, "conduction_spin_splitting_meV": 0, "conduction_spin_splitting_coefficient_α_eV_Å": "under 0.05"}, "structure": {"cell": {"a": 5.396, "b": 5.415, "c": 12.601}, "sites": [["Sr", "2a", 0, 0, 0], ["La", "2a", 0, 0, 0.2799], ["La", "2b", 0.5, 0, 0.5041], ["La", "2b", 0.5, 0, 0.7825], ["Mg", "2b", 0.5, 0, 0.1374], ["Al", "2a", 0, 0, 0.6434], ["O", "2a", 0, 0, 0.4734], ["O", "2a", 0, 0, 0.8037], ["O", "2b", 0.5, 0, 0.3171], ["O", "2b", 0.5, 0, 0.968], ["O", "8f", 0.2435, 0.2397, 0.6443]], "relaxed_in": "r²SCAN", "starting_structure": "a calculated one from the Materials Project"}, "ground_state": {"method": "r²SCAN", "program": "dft", "energy_above_hull_meV_per_atom": 5, "magnetic_order": "none"}, "notes_on_the_results": {"notes": ["Without the coupling, neither edge is a threefold level that lies clear of the other bands, so no split-off energy is given.", "Spins at the valence edge: the band's two branches lie 19 meV apart. The edge is a valley away from the k-points at which time reversal makes them meet, so it has no linear coefficient. Of such points the band comes nearest to the edge at Γ, 81 meV lower, near which its branches part by 2αk, with α of 0.07 eV Å along [0 1 0], 0.06 along [1 0 0], and next to nothing at right angles to both.", "Spins at the conduction edge: the band's two branches lie within 1 meV of each other. Near the zone-boundary point k = (0, 0, 1) they have no splitting that is linear in k, or one with a coefficient under 0.05 eV Å. The fit gives about 0.007, which is too small to be resolved here."]}, "run_times": {"this_property": ["r²SCAN+SOC single point with band energies (14 atoms, 75 k-points, with a search for the band edges over many further k-points): 50 s on 16 vCPUs (AMD EPYC)."]}}